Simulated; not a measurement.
{"formula": "BiAs2S4", "space_group": "P1", "property": "band gap", "method": {"name": "HSE06, without phonons or spin–orbit coupling, but for the values that name the coupling", "program": "dft", "known_error": "In our tests on 56 compounds of Tl, Pb or Bi, HSE06 without spin–orbit coupling missed the measured gap by 0.5 eV on average, and was usually too wide."}, "notes": ["HSE06's band edges were sought on its k-mesh, at points where the ground state's bands lie at or near their edges, and where its own levels pointed to a narrower gap. So a place that symmetry doesn't fix is usually taken from those bands, and is only rough.", "The change that spin–orbit coupling makes to the gap is from HSE06 made self-consistent with it.", "In our tests on 16 gaps under 4 eV, HSE06 with the coupling was 0.2 eV narrower than measured on average, and it can be 1 eV narrower in an ionic crystal.", "Coordinates of k are in the reciprocal axes of the conventional cell."], "structure": {"cell": {"a": 7.033, "b": 7.358, "c": 7.817, "alpha": 98.87, "beta": 109.88, "gamma": 108.39}, "sites": [["Bi", "1a", 0, 0, 0], ["Bi", "1a", 0.2053, 0.4585, 0.7309], ["As", "1a", 0.1472, 0.7736, 0.4078], ["As", "1a", 0.626, 0.3143, 0.3332], ["As", "1a", 0.6443, 0.2437, 0.8476], ["As", "1a", 0.6498, 0.6596, 0.4596], ["S", "1a", 0.2532, 0.7986, 0.1764], ["S", "1a", 0.3595, 0.2219, 0.5792], ["S", "1a", 0.3915, 0.2979, 0.0425], ["S", "1a", 0.5547, 0.9369, 0.8821], ["S", "1a", 0.8205, 0.8031, 0.2839], ["S", "1a", 0.863, 0.1572, 0.693], ["S", "1a", 0.9212, 0.6924, 0.7318], ["S", "1a", 0.9773, 0.4051, 0.3378]], "relaxed_in": "r²SCAN+rVV10", "starting_structure": "a calculated one from the Alexandria database"}, "values": {"band_gap_eV": 1.84, "gap_type": "indirect", "valence_top_at": "near k = (0, −0.44, 0.33)", "conduction_bottom_at": "near k = (0.28, −0.56, 0.27)", "least_direct_gap_eV": 1.95, "least_direct_gap_at": "near k = (0.06, 0.46, −0.52)", "band_gap_with_spin_orbit_eV": 1.36, "least_direct_gap_with_spin_orbit_eV": 1.48}, "ground_state": {"method": "r²SCAN+rVV10", "program": "dft", "energy_above_hull_meV_per_atom": 90, "band_gap_eV": 1.44, "band_gap_with_spin_orbit_eV": 1.01, "magnetic_order": "none"}, "notes_on_the_results": {"notes": ["At their nearest, the two edges' k-points lie 0.25 Å⁻¹ apart."]}, "run_times": {"this_property": ["HSE06 single point with band energies (14 atoms, 48 k-points, bands at 10 k-points): 53 s on 32 vCPUs (AMD EPYC).", "HSE06 single point with band energies (14 atoms, 18 k-points, bands at 5 k-points): 37 s on 16 vCPUs (AMD EPYC).", "HSE06+SOC single point with band energies (14 atoms, 18 k-points, bands at 5 k-points): 3.0 min on 32 vCPUs (AMD EPYC).", "Together these used 2.3 vCPU-hours."]}}